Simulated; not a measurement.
{"formula": "La(H2PO2)3", "space_group": "P-1", "property": "orbital make-up of the electronic states", "method": {"name": "r²SCAN, with Löwdin's projections of the states", "program": "our DFT code", "known_error": "In our tests on 61 crystals, our DFT code and VASP agreed within 0.05 eV on a centre and 1 point on a share nine times in ten, but another choice of orbitals often changes a share by 10 to 60% of itself, and typically moves a centre by 0.1 eV, or by 0.3 for an early metal's d and 0.7 for a metal's p."}, "notes": ["Our DFT code projects the states on free atoms' orbitals, made orthogonal by Löwdin's method, and our own script averages over energy, so counts and shares are approximate.", "A shell's centre is the mean energy of the middle 80% of its filled states, over all its element's atoms, and its marks are the means around their 10% and 90% points. Its count includes its share of the bonds, so a formally empty shell has one too.", "What a shell has below the lowest energy that is counted, as in the 2s bands of N, O and F, is left out, so its count can be short.", "Energies are from the valence-band top, and states are counted down to −12 eV. A shell may have gaps between its marks, so its centre is a mean and needn't be a level. Weight in a distant band can pull a mark far out, and the centre too.", "The shares of the highest filled and the lowest empty state are means over any states that are degenerate with them. Those within 0.3 eV can differ, since a flatter band nearby can outweigh that state.", "The rest of the states lies in shells that aren't named, such as most elements' outer s, or in no orbital, as between the atoms. Most metals' empty p shells aren't projected on, so their neighbours' counts and shares take in part of that weight.", "The d shell of La is wide enough to take in part of the neighbours' states, so its weight in the filled states can be too high.", "The f shell of La is empty in the free atom, so its count is mixed in from other states, and its weight in the filled states depends much on the projection.", "r²SCAN puts the empty f levels of La too low, so their share of the lowest empty states can be too high.", "The remaining notes are on the crystal's structure and ground state.", "The gap in r²SCAN is typically 20 to 30% too narrow, by our tests."], "structure": {"cell": {"a": 6.783, "b": 7.097, "c": 8.862, "alpha": 82.21, "beta": 74.59, "gamma": 71.83}, "sites": [["La", "2i", 0.2288, 0.4203, 0.1441], ["H", "2i", 0.1241, 0.8469, 0.6756], ["H", "2i", 0.1551, 0.9366, 0.8975], ["H", "2i", 0.2927, 0.8232, 0.3349], ["H", "2i", 0.2966, 0.4121, 0.5577], ["H", "2i", 0.3334, 0.0917, 0.5604], ["H", "2i", 0.399, 0.1401, 0.8107], ["P", "2i", 0.1784, 0.2785, 0.5628], ["P", "2i", 0.2204, 0.7756, 0.802], ["P", "2i", 0.3969, 0.8624, 0.1792], ["O", "2i", 0.0166, 0.2873, 0.7191], ["O", "2i", 0.0951, 0.3086, 0.4165], ["O", "2i", 0.1245, 0.612, 0.893], ["O", "2i", 0.2814, 0.0651, 0.1198], ["O", "2i", 0.4271, 0.6875, 0.0834], ["O", "2i", 0.4601, 0.7159, 0.7403]], "relaxed_in": "r²SCAN", "starting_structure": "a measured one from the Crystallography Open Database"}, "values": {"filled_shells": {"La 5d": {"electrons_per_atom": 1.1, "centre_eV": -3.29, "lower_mark_eV": -6.1, "upper_mark_eV": -1.2}, "La 4f": {"electrons_per_atom": 0.2, "centre_eV": -2.16, "lower_mark_eV": -5.0, "upper_mark_eV": -0.6}, "H 1s": {"electrons_per_atom": 1.0, "centre_eV": -3.95, "lower_mark_eV": -8.7, "upper_mark_eV": -0.5}, "P 3p": {"electrons_per_atom": 1.9, "centre_eV": -4.87, "lower_mark_eV": -7.4, "upper_mark_eV": -3.2}, "O 2p": {"electrons_per_atom": 4.9, "centre_eV": -2.3, "lower_mark_eV": -5.1, "upper_mark_eV": -0.6}}, "shares_within_0.3_eV_of_the_valence_band_top_percent": {"O 2p": 69, "H 1s": 25, "P 3p": 2, "the rest": 3}, "shares_within_0.3_eV_of_the_conduction_band_bottom_percent": {"La 4f": 95, "La 5d": 2, "O 2p": 1, "P 3p": 1, "the rest": 1}, "shares_of_the_highest_filled_state_percent": {"O 2p": 67, "H 1s": 27, "P 3p": 2, "the rest": 4}, "shares_of_the_lowest_empty_state_percent": {"La 4f": 89, "La 5d": 6, "P 3p": 1, "H 1s": 1, "O 2p": 1, "the rest": 2}}, "ground_state": {"method": "r²SCAN", "program": "our DFT code", "energy_above_hull_meV_per_atom": 48, "magnetic_order": "none"}, "run_times": {"this_property": ["Our DFT code, r²SCAN single point with density of states (32 atoms, 48 k-points, 567-point k-mesh for the density of states): 68 s on 16 vCPUs (AMD EPYC)."]}}